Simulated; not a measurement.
{"series": "Capture at the (0/-1) level of Sn_Ga in wurtzite GaN, alone and with a neighbouring defect", "what_changes": "the neighbour", "about": "These values are gathered from the members' own records, and the series may have further members that aren't given here. A pair of members is compared in the methods that have both. The methods disagree on it if two put it in opposite orders, each by more than any stated margin, and it's otherwise too close to tell if one is within that margin. Signs are counted likewise. A percentage is null where the mean size is within the margin. Agreement between methods doesn't show that they're right.", "quantities": [{"quantity": "the level above the valence band, in eV", "methods_and_checks": ["DFT, in supercells of 120 to 224 sites, with the screened hybrid HSE06, r²SCAN with 1/ε∞ of exact exchange (DD-r²SCAN), the middle-range hybrid HISS and plain r²SCAN. Each has its own band edges and its own curves, along the line between the two charges' minima. A small v is a vacancy. HSE06's levels passed their lab check, missing 55 measured ones, mostly in Si, Ge and GaN, by 0.13 eV on average (10% of the gap), while HISS's and r²SCAN's failed it. HSE06's differences within a host missed by 0.14 eV, nearly their own mean size, its only three in oxides were about 0.4 eV too shallow, and no gate oxide or silicon nitride was checked."], "members": [{"member": "Sn_Ga–v_Ga", "note": "Its own record has further notes.", "HSE06": 1.53, "DD-r²SCAN": 1.83, "HISS": 1.98, "r²SCAN": 1.02}, {"member": "Li_Ga–Sn_Ga", "note": "Its own record has further notes.", "HSE06": 0.82, "DD-r²SCAN": 1.1, "HISS": 1.24, "r²SCAN": 0.38}], "agreement": {"margin": 0.03, "all methods": {"on_each_member's_sign": {"agree": 2, "disagree": 0}, "on_each_pair's_order": {"disagree": 0}}, "DD-r²SCAN against HSE06": {"on_each_member's_sign": {"agree": 2, "disagree": 0}, "on_each_pair's_order": {"disagree": 0}, "mean_difference": 0.29, "mean_absolute_difference_as_percent_of_the_mean_size": 24.7, "mean_absolute_difference_in_changes_between_members_as_percent_of_their_mean_size": 2.8}, "HISS against HSE06": {"on_each_member's_sign": {"agree": 2, "disagree": 0}, "on_each_pair's_order": {"disagree": 0}, "mean_difference": 0.435, "mean_absolute_difference_as_percent_of_the_mean_size": 37.0, "mean_absolute_difference_in_changes_between_members_as_percent_of_their_mean_size": 4.2}, "r²SCAN against HSE06": {"on_each_member's_sign": {"agree": 2, "disagree": 0}, "on_each_pair's_order": {"disagree": 0}, "mean_difference": -0.475, "mean_absolute_difference_as_percent_of_the_mean_size": 40.4, "mean_absolute_difference_in_changes_between_members_as_percent_of_their_mean_size": 9.9}}}, {"quantity": "the mean of the two charges' relaxation energies, in eV", "methods_and_checks": ["DFT, in supercells of 120 to 224 sites, with the screened hybrid HSE06, r²SCAN with 1/ε∞ of exact exchange (DD-r²SCAN), the middle-range hybrid HISS and plain r²SCAN. Each has its own band edges and its own curves, along the line between the two charges' minima. A small v is a vacancy. These missed their lab check: 20 in HSE06, mostly in GaN, were too large by 0.17 eV on average (53% of their mean), as an offset and not a factor, though changes within a host were good to 28%."], "members": [{"member": "Sn_Ga–v_Ga", "note": "Its own record has further notes.", "DD-r²SCAN": 0.64, "HISS": 0.72, "r²SCAN": 0.39}, {"member": "Li_Ga–Sn_Ga", "note": "Its own record has further notes. r²SCAN's rests on an extended curve.", "HSE06": 0.66, "DD-r²SCAN": 0.72, "HISS": 0.86, "r²SCAN": 0.38}]}, {"quantity": "the classical barrier to capturing an electron, in eV, where the level is in the gap and the curves give one under 2.5", "methods_and_checks": ["DFT, in supercells of 120 to 224 sites, with the screened hybrid HSE06, r²SCAN with 1/ε∞ of exact exchange (DD-r²SCAN), the middle-range hybrid HISS and plain r²SCAN. Each has its own band edges and its own curves, along the line between the two charges' minima. A small v is a vacancy. These missed their lab check: half of 16 in HSE06 were 0.12 to 2.3 eV where the measured activation energy is under 0.09, so a high one doesn't show that the real capture is slow."], "members": [{"member": "Sn_Ga–v_Ga", "note": "Its own record has further notes. HSE06's is 0.4 to 1.0, by where the extension begins. DD-r²SCAN's, HISS's and r²SCAN's rest on an extended curve. In HSE06 the range of the electron's barrier includes an extension from a point at which two orbitals seem to mix, which tends to be too high. In r²SCAN the carrier moves to other atoms on the way to the conduction band, and the curves follow it."}, {"member": "Li_Ga–Sn_Ga", "note": "Its own record has further notes."}]}, {"quantity": "the classical barrier to capturing a hole, in eV, where the level is in the gap and the curves give one under 2.5", "methods_and_checks": ["DFT, in supercells of 120 to 224 sites, with the screened hybrid HSE06, r²SCAN with 1/ε∞ of exact exchange (DD-r²SCAN), the middle-range hybrid HISS and plain r²SCAN. Each has its own band edges and its own curves, along the line between the two charges' minima. A small v is a vacancy. These missed their lab check: half of 16 in HSE06 were 0.12 to 2.3 eV where the measured activation energy is under 0.09, so a high one doesn't show that the real capture is slow."], "members": [{"member": "Sn_Ga–v_Ga", "note": "Its own record has further notes. HSE06's, DD-r²SCAN's, HISS's and r²SCAN's rest on an extended curve."}, {"member": "Li_Ga–Sn_Ga", "note": "Its own record has further notes. HSE06's, HISS's and r²SCAN's rest on an extended curve.", "HSE06": 0.03, "HISS": 0.07, "r²SCAN": 0.01}]}]}